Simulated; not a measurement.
{"formula": "HfIrSb", "space_group": "F-43m", "property": "elastic stiffness", "method": {"name": "r²SCAN, from the stresses under strains of about 1% with the atoms relaxed, at 0 K", "program": "dft", "known_error": "In our tests of r²SCAN on semiconductors and insulators without moments, the bulk modulus was typically 6% from the measured one (167 crystals), and the shear modulus 4%, mostly too high (57)."}, "notes": ["The constants are the independent ones, in Voigt's notation.", "The first three moduli are a polycrystal's, as Hill's means of Reuss's and Voigt's bounds, and they give the sound speeds and the Debye temperature. The hydrostatic bulk modulus is a single crystal's, in the limit of zero pressure. The minimum conductivity is Cahill's estimate of what vibrations alone would carry in the same solid fully disordered, at high temperature, and isn't the crystal's.", "An elastically stable crystal can still have unstable vibrations.", "The values leave out spin–orbit coupling.", "The remaining notes are on the crystal's structure and ground state.", "The gap in r²SCAN is typically 20 to 30% too narrow, by our tests.", "With spin–orbit coupling a gap in r²SCAN is usually too narrow, so it needn't be nearer the real one than the gap without."], "structure": {"cell": {"a": 6.299}, "sites": [["Hf", "4a", 0, 0, 0], ["Ir", "4c", 0.25, 0.25, 0.25], ["Sb", "4b", 0.5, 0.5, 0.5]], "relaxed_in": "r²SCAN", "starting_structure": "a calculated one from the Open Quantum Materials Database"}, "values": {"bulk_modulus_GPa": 169, "shear_modulus_GPa": 78.5, "young_modulus_GPa": 204, "poisson_ratio": 0.3, "elastically_stable": true, "elastic_constants_GPa": {"C11": 265, "C12": 121, "C44": 83.3}, "density_g_per_cm3": 13.1, "hydrostatic_bulk_modulus_GPa": 169, "bulk_modulus_bounds_GPa": [169, 169], "shear_modulus_bounds_GPa": [78.3, 78.7], "universal_anisotropy_index": 0.03, "bulk_over_shear_modulus": 2.16, "young_moduli_along_x_y_z_GPa": [189, 189, 189], "linear_compressibilities_along_x_y_z_per_TPa": [1.97, 1.97, 1.97], "longitudinal_sound_speed_km_per_s": 4.58, "transverse_sound_speed_km_per_s": 2.45, "mean_sound_speed_km_per_s": 2.74, "debye_temperature_K": 296, "minimum_lattice_thermal_conductivity_W_per_m_K": 0.7}, "ground_state": {"method": "r²SCAN", "program": "dft", "energy_above_hull_meV_per_atom": 0, "magnetic_order": "none"}, "run_times": {"this_property": ["r²SCAN relaxation in a fixed cell for the elastic constants, 2 runs (3 atoms, 7×7×7 k-mesh): 14 s (3 steps) and 18 s (4 steps) on 4 vCPUs (AMD EPYC)."]}}